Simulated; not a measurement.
{"formula": "NaSn2(PO4)3", "space_group": "R-3", "property": "relaxed structure and formation energy", "method": {"name": "r²SCAN", "program": "dft", "known_error": "On oxides and halides in our tests, it missed measured formation enthalpies by 0.07 eV per atom and volumes by 1% on average. Its competing phases and elements may have used any of our builds. Put on one zero, their energies agreed within 0.13 meV per atom in nine of ten, but about one magnetic run in fifty ended in another state."}, "notes": ["A learned potential took the relaxation's first steps, and DFT finished it. No distortion of lower symmetry was looked for, except any that an order of spins or orbitals brings, so the crystal may be unstable against one.", "The values with spin–orbit coupling rest on a further run, with no atom moved. All the others leave it out.", "The hull is built from a list of measured and predicted phases of these elements, in the same method. Most of those were relaxed by a learned potential and then loosely by DFT, which in a few left the potential's cell as it was.", "A label such as Na1 counts that element's sites, in the structure's order.", "The formation energy is relative to bcc Na, grey Sn, black P (measured enthalpies usually start from red P or else from white P, which lies higher) and O₂ molecules.", "The gap in r²SCAN is typically 20 to 30% too narrow, by our tests."], "values": {"formation_energy_eV_per_atom": -2.268, "energy_above_hull_meV_per_atom": 0, "cohesive_energy_eV_per_atom": 5.15, "band_gap_eV": 4.58, "gap_is_direct": false, "least_direct_gap_eV": 4.63, "density_g_per_cm3": 3.8, "volume_Å3_per_atom": 13.24, "magnetic_order": "none", "formation_energy_with_spin_orbit_eV_per_atom": -2.266, "band_gap_with_spin_orbit_eV": 4.59, "least_direct_gap_with_spin_orbit_eV": 4.63, "dimensions_of_bonding": 3, "is_polar": false, "nearest_neighbours_Å": {"P–O": 1.52, "Sn–O": 2.01, "Na–O": 2.48}, "neighbours": {"Na1": "6 O at 2.48 Å", "Na2": "6 O at 2.54 Å", "Sn1 and Sn2": "6 O at 2.01 to 2.04 Å [SnO₆ octahedron, angles 82 to 95°]", "P": "4 O (1 at 1.52, 2 at 1.53 and 1 at 1.54 Å)", "O1 and O3": "1 P at 1.52 to 1.53 Å and 1 Sn at 2.01 to 2.02 Å (P–O–Sn 148 to 154°)", "O2 and O4": "1 P at 1.53 to 1.54 Å, 1 Sn at 2.04 Å (P–O–Sn 138 to 140°) and 1 Na at 2.48 to 2.54 Å"}, "shortest_distances_of_other_pairs_Å": {"Na–Sn": 3.26}, "lowest_mixture_of_other_formulas": [{"formula": "SnP2O7", "space_group": "P-1", "share_of_atoms": 0.556, "formation_energy_eV_per_atom": -2.238, "structure_is_from": "the Materials Project"}, {"formula": "Na2Sn(PO4)2", "space_group": "P-3", "share_of_atoms": 0.361, "formation_energy_eV_per_atom": -2.317, "structure_is_by_analogy": true}, {"formula": "SnO2", "space_group": "P4_2/mnm", "share_of_atoms": 0.083, "formation_energy_eV_per_atom": -1.869, "structure_is_from": "the Materials Project"}], "energy_above_that_mixture_meV_per_atom": -33}, "structure": {"cell": {"a": 8.577, "c": 22.447}, "sites": [["Na", "3a", 0, 0, 0], ["Na", "3b", 0, 0, 0.5], ["Sn", "6c", 0, 0, 0.1451], ["Sn", "6c", 0, 0, 0.3531], ["P", "18f", 0.0011, 0.2928, 0.7498], ["O", "18f", 0.0037, 0.8032, 0.1925], ["O", "18f", 0.0131, 0.1872, 0.0862], ["O", "18f", 0.0488, 0.2179, 0.6953], ["O", "18f", 0.0569, 0.2049, 0.4113]], "relaxed_in": "r²SCAN", "before_relaxation": {"source": "a calculated one from the Materials Project", "space_group": "R-3", "cell": {"a": 8.587, "c": 22.369}, "sites": [["Na", "3a", 0, 0, 0], ["Na", "3b", 0, 0, 0.5], ["Sn", "6c", 0, 0, 0.1449], ["Sn", "6c", 0, 0, 0.3536], ["P", "18f", 0.001, 0.2927, 0.7499], ["O", "18f", 0.0034, 0.8034, 0.1926], ["O", "18f", 0.0096, 0.1855, 0.0858], ["O", "18f", 0.0445, 0.2162, 0.695], ["O", "18f", 0.054, 0.2037, 0.4122]]}}, "notes_on_the_results": {"notes": ["Through its 6 O, each Na shares faces with 2 Sn, and corners with 6 P. Through its 6 O, each Sn shares a face with 1 Na, and corners with 6 P. Through its 4 O, P shares corners with 2 Na and 4 Sn.", "Another structure of this formula, one from the Materials Project in space group R-3c, lies 1 meV per atom above the crystal, which counts as a tie, and has nearly the same volume.", "The relaxed crystal is itself among the listed phases, one from the Materials Project, and the Materials Project or the COD lists a sample in its space group.", "No moments survive from a start with parallel spins.", "The band gap is indirect, from a point near k = (0.4, −0.13, 1.33) to Γ. The least direct gap lies at Γ. Here k is in the reciprocal axes of the conventional cell."]}, "run_times": {"relaxation_and_ground_state": ["The learned potential PET-MAD, first guess at the structure, which DFT may not use (36 atoms): 16 s on 4 vCPUs (AMD EPYC).", "r²SCAN single point, 2 runs (36 atoms): 10 s (25 k-points, spin-polarised) and 14 s (98 k-points) on 16 vCPUs (AMD EPYC).", "r²SCAN single point (36 atoms, 16 k-points): 10 s on 4 vCPUs (AMD EPYC).", "r²SCAN relaxation (36 atoms, 25 k-points, 7 steps): 15 s on 16 vCPUs (AMD EPYC).", "r²SCAN single point with band energies, 2 runs (36 atoms, 25 k-points): 12 s (bands at 18 k-points) and 20 s (bands at 44 k-points) on 16 vCPUs (AMD EPYC).", "r²SCAN+SOC single point with band energies (36 atoms, 16 k-points, bands at 10 k-points): 21 s on 16 vCPUs (AMD EPYC).", "Together these used 26 vCPU-minutes."]}}